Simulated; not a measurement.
{"formula": "Ta13Sn3", "space_group": "Amm2", "property": "electric field gradients and quadrupole couplings", "method": {"name": "r²SCAN", "program": "dft", "known_error": "In our tests on 74 crystals, 83 quadrupole couplings of various elements lay typically 10% from the measured ones, and within 25% four times in five, though small ones can be far off."}, "notes": ["The gradients are for atoms at rest. Vzz is the tensor's principal value of largest size. A coupling is the size of eQVzz/h, for the isotope's tabulated quadrupole moment Q (Stone, IAEA, INDC(NDS)-0833, 2021). A site's number counts its element's sites in the structure's order.", "Spin–orbit coupling is left out, which can move the gradients at and beside Ta and Sn. In our tests it moved some heavy elements' by next to nothing, and Bi's in Bi₂Se₃ by over half."], "caution": "Some of these results are doubtful; see the notes after them.", "structure": {"cell": {"a": 6.906, "b": 9.202, "c": 9.404}, "sites": [["Ta", "2a", 0, 0, 0], ["Ta", "2a", 0, 0, 0.4897], ["Ta", "2b", 0.5, 0, 0.4943], ["Ta", "4c", 0.2445, 0, 0.2521], ["Ta", "4d", 0, 0.2449, 0.2518], ["Ta", "4e", 0.5, 0.2462, 0.2525], ["Ta", "8f", 0.2473, 0.2485, 0.4973], ["Sn", "2b", 0.5, 0, 0.0151], ["Sn", "4c", 0.2453, 0, 0.7382]], "relaxed_in": "r²SCAN", "starting_structure": "a calculated one from the Alexandria database"}, "values": {"sites": {"Ta1": {"Vzz_1e21_V_per_m2": -23.1, "asymmetry": 0.84, "Vzz_axis": "along b", "isotope": "181Ta", "quadrupole_coupling_size_MHz": 1772, "highest_NQR_line_MHz": 351}, "Ta2": {"Vzz_1e21_V_per_m2": -14.5, "asymmetry": 0.41, "Vzz_axis": "along b", "isotope": "181Ta", "quadrupole_coupling_size_MHz": 1108, "highest_NQR_line_MHz": 233}, "Ta3": {"Vzz_1e21_V_per_m2": -15.0, "asymmetry": 0.53, "Vzz_axis": "along b", "isotope": "181Ta", "quadrupole_coupling_size_MHz": 1147, "highest_NQR_line_MHz": 239}, "Ta4": {"Vzz_1e21_V_per_m2": 9.56, "asymmetry": 0.45, "Vzz_axis": "along its bonds to Sn and Ta", "isotope": "181Ta", "quadrupole_coupling_size_MHz": 733, "highest_NQR_line_MHz": 154}, "Ta5": {"Vzz_1e21_V_per_m2": -16.5, "asymmetry": 0.38, "Vzz_axis": "at 87° to its shortest bond (to Ta)", "isotope": "181Ta", "quadrupole_coupling_size_MHz": 1265, "highest_NQR_line_MHz": 267}, "Ta6": {"Vzz_1e21_V_per_m2": 24.4, "asymmetry": 0.44, "Vzz_axis": "at 45° to its shortest bond (to Ta)", "isotope": "181Ta", "quadrupole_coupling_size_MHz": 1869, "highest_NQR_line_MHz": 393}, "Ta7": {"Vzz_1e21_V_per_m2": 25.1, "asymmetry": 0.52, "Vzz_axis": "at 46° to its shortest bond (to Ta)", "isotope": "181Ta", "quadrupole_coupling_size_MHz": 1920, "highest_NQR_line_MHz": 400}, "Sn1": {"Vzz_1e21_V_per_m2": -8.23, "asymmetry": 0.84}, "Sn2": {"Vzz_1e21_V_per_m2": 7.14, "asymmetry": 0.02}}}, "ground_state": {"method": "r²SCAN", "program": "dft", "energy_above_hull_meV_per_atom": 93, "magnetic_order": "none"}, "notes_on_the_results": {"notes": ["By Löwdin's projections, Ta1's d orbitals hold 4.07 electrons, and dxy + dx²−y² − (dxz + dyz)/2 − dz² is −0.19, with z along the axis of Vzz; Ta6's d orbitals hold 4.12 electrons, and dxy + dx²−y² − (dxz + dyz)/2 − dz² is +0.14, with z along the axis of Vzz; Ta7's d orbitals hold 4.10 electrons, and dxy + dx²−y² − (dxz + dyz)/2 − dz² is +0.13, with z along the axis of Vzz. These counts move charge from anions to cations, so they compare only between sites with like neighbours, and to about 0.03 electron. A positive imbalance makes Vzz more positive, but uneven p orbitals, which aren't counted, often outweigh it.", "At Sn1 and Sn2, a coarser mesh of k-points may change the gradient by up to a quarter, or by 0.04 × 10²¹ V/m² where it is small.", "Where the asymmetry is near 1, Vzz's sign and axis say little.", "The remaining notes are on the crystal's structure and ground state.", "The crystal lies 93 meV per atom above another structure of this formula, one from our own calculations in space group Pmmm."]}, "run_times": {"this_property": ["r²SCAN single point with electric field gradients, 2 runs (16 atoms): 17 s (288 k-points) and 38 s (640 k-points) on 16 vCPUs (AMD EPYC).", "r²SCAN single point (16 atoms, 288 k-points): 28 s on 16 vCPUs (AMD EPYC).", "Together these used 22 vCPU-minutes."]}}